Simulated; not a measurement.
{"formula": "Cs2(SH)I", "space_group": "P2_1/m", "property": "electric field gradients and quadrupole couplings", "method": {"name": "r²SCAN+rVV10", "program": "dft", "known_error": "In our tests on 74 crystals, 83 quadrupole couplings of various elements lay typically 10% from the measured ones, and within 25% four times in five, though small ones can be far off."}, "notes": ["The gradients are for atoms at rest. Vzz is the tensor's principal value of largest size. A coupling is the size of eQVzz/h, for the isotope's tabulated quadrupole moment Q (Stone, IAEA, INDC(NDS)-0833, 2021). A site's number counts its element's sites in the structure's order.", "Spin–orbit coupling is left out, which can move the gradients at and beside I. In our tests it moved some heavy elements' by next to nothing, and Bi's in Bi₂Se₃ by over half.", "Our tests had no ²H.", "The remaining notes are on the crystal's structure and ground state.", "The gap in r²SCAN+rVV10 is typically 20 to 30% too narrow, by our tests."], "caution": "The crystal's structure or ground state is in some doubt; see the notes after the results.", "values": {"sites": {"Cs1": {"Vzz_1e21_V_per_m2": 1.56, "asymmetry": 0.35, "isotope": "133Cs", "quadrupole_coupling_size_MHz": 0.13, "highest_NQR_line_MHz": 0.027}, "Cs2": {"Vzz_1e21_V_per_m2": -1.77, "asymmetry": 0.56, "isotope": "133Cs", "quadrupole_coupling_size_MHz": 0.147, "highest_NQR_line_MHz": 0.03}, "H": {"Vzz_1e21_V_per_m2": 2.21, "asymmetry": 0.02, "isotope": "2H", "quadrupole_coupling_size_MHz": 0.153, "highest_NQR_line_MHz": 0.115}, "S": {"Vzz_1e21_V_per_m2": 18.6, "asymmetry": 0.01, "isotope": "33S", "quadrupole_coupling_size_MHz": 31.3, "highest_NQR_line_MHz": 15.6}, "I": {"Vzz_1e21_V_per_m2": 3.0, "asymmetry": 0.08, "Vzz_axis": "along c (towards a neighbouring H)", "isotope": "127I", "quadrupole_coupling_size_MHz": 49.9, "highest_NQR_line_MHz": 14.9}}}, "structure": {"cell": {"a": 7.64, "b": 6.318, "c": 8.42, "beta": 122.58}, "sites": [["Cs", "2e", 0.2318, 0.25, 0.3407], ["Cs", "2e", 0.2602, 0.25, 0.8875], ["H", "2e", 0.7348, 0.25, 0.7248], ["S", "2e", 0.7431, 0.25, 0.8889], ["I", "2e", 0.7578, 0.25, 0.3867]], "relaxed_in": "r²SCAN+rVV10", "starting_structure": "a calculated one, made by putting other elements into a structure from the Materials Project or the Crystallography Open Database and relaxing it with the learned potential PET-OMat"}, "ground_state": {"method": "r²SCAN+rVV10", "program": "dft", "energy_above_hull_meV_per_atom": 17, "magnetic_order": "none"}, "notes_on_the_results": {"notes": ["By Löwdin's projections, I's p orbital along the axis of Vzz holds 1.76 electrons, and the two across it 1.77 each on average. These counts move charge from anions to cations, so they compare only between sites with like neighbours, and to about 0.03 electron. In our tests an imbalance of under 0.2 electron followed the gradient poorly.", "The remaining notes are on the crystal's structure and ground state.", "The crystal's relaxation moved far from the starting structure."]}, "run_times": {"this_property": ["r²SCAN+rVV10 single point with electric field gradients (10 atoms, 120 k-points): 5 s on 16 vCPUs (AMD EPYC).", "r²SCAN+rVV10 single point (10 atoms, 120 k-points): 11 s on 16 vCPUs (Intel Xeon).", "Together these used 4.3 vCPU-minutes."]}}